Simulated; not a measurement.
{"formula": "BaSr2O3", "space_group": "Immm", "property": "point defect", "of": {"defect": "F on O's site", "site": ["O", "2d", 0.5, 0, 0.5]}, "method": {"name": "HSE06 supercell at one k-point, with the atoms held where r²SCAN left them after a search in PBEsol, and corrected for its size", "program": "VASP 6.6.1, with our DFT code for the band gap and the permittivities, and pydefect 0.10.1 for the correction"}, "notes": ["Charges from +1 to −1 were calculated, in a supercell of 54 atoms whose images lie 11.2 Å apart. There, at one mean-value k-point, away from Γ, VASP relaxed eleven defect structures with PBEsol, and then, with r²SCAN, the best at each charge that the defect held. A relaxation stops, often at its first step in the second functional, once it is predicted to gain under 4 meV more in the first or 8 meV in the second, and that gain is counted. One that runs out of steps may have up to 50 meV left. The size correction (after Kumagai and Oba) uses a static permittivity of 24 to 33 by axis. Of two sites it is on the one that is lowest at a charge of +1, by 0.04 eV in PBEsol. Its other charges were started only there, and on another site its levels may differ.", "Only the nearest neighbours are listed, so longer bonds may be left out.", "The remaining notes are on the crystal's structure and ground state.", "The gap in r²SCAN is typically 20 to 30% too narrow, by our tests."], "caution": "Some of these results are doubtful; see the notes after them.", "structure": {"cell": {"a": 3.726, "b": 5.301, "c": 11.267}, "sites": [["Ba", "2a", 0, 0, 0], ["Sr", "4i", 0, 0, 0.3316], ["O", "2d", 0.5, 0, 0.5], ["O", "4j", 0.5, 0, 0.1783]], "relaxed_in": "r²SCAN", "starting_structure": "a calculated one from the Alexandria database"}, "values": {"host_band_gap_eV": 3.92, "stable_charges": [1, 0], "transition_levels": [{"charges": "+1/0", "above_valence_band_eV": 3.92, "below_conduction_band_eV": 0.0, "kind": "shallow donor"}]}, "ground_state": {"method": "r²SCAN", "program": "our DFT code", "energy_above_hull_meV_per_atom": 25, "magnetic_order": "none"}, "notes_on_the_results": {"notes": ["VASP then ran HSE06 on two of the defect's structures and on the perfect cell, with the atoms held. Those are the states that were stable in r²SCAN or might become so, and the hybrid hasn't tested any other charge. The valence-band top is the perfect cell's highest level, moved by r²SCAN's step from its k-point to the true top, and the gap of 3.9 eV is HSE06's by our DFT code.", "As the Fermi level rises through the gap, the defect's charge goes from +1 to 0. (+1/0) is shallow: no deeper state of its electron was found, and a hydrogen-like model with a calculated band mass of 0.5 free-electron masses binds it by under 0.01 eV. No negative state was found to be stable in the gap.", "Counting from the valence-band top, the study from r²SCAN's energies, in the same gap, has (+1/0) shallow, under 0.01 eV from the conduction-band bottom by a hydrogen-like model.", "At a charge of +1, it has 2 Ba at 2.72 Å and 4 Sr at 2.75 Å, where O had 2 Ba at 2.65 Å and 4 Sr at 2.66 Å.", "In HSE06 some of the charge is in a band at a charge of 0, so that state is left out.", "At a charge of −1 the extra electrons spread widely from each of the search's usual starting structures that settled in PBEsol, whose conduction band lies too low. So four distorted starting structures were relaxed again at a k-point where that band lies 0.28 eV higher. None gave a settled structure with those electrons localised in the gap. A DX centre isn't ruled out.", "These further numbers aren't settled. A state at a charge of 0 isn't counted, since some of the charge is in a band. If it is counted, then by HSE06's own states, at +1 and 0, (+1/0) lies 0.09 eV inside the conduction band. The energy of so spread an electron depends on the cell. At its one k-point, the perfect crystal's lowest empty level lies 0.34 eV above the conduction-band bottom, and the electron gains up to 0.13 eV by exchange with itself.", "A shallow level's depth isn't the hybrid's own, since the model takes its mass and permittivity from the study in r²SCAN. HSE06 often makes so wide a gap too narrow, by a few tenths of an eV or, in the widest, by over 2 eV, so levels may lie further from one edge or both than is given, and one just inside the true gap may be missed.", "Another form of this crystal is 4 meV per atom lower, so this one may be unstable to a distortion that this supercell can't hold."], "on_the_method": {"known_error": "Twenty donors' levels were 0.13 eV from measured ones on average, but the eight deeper than 0.1 eV were 0.3 off and the worst 1.2."}}, "run_times": {"this_property": ["Our DFT code, r²SCAN single point (6 atoms, 72 k-points): 7 s on 4 vCPUs (AMD EPYC).", "Our DFT code, HSE06 single point with band energies (6 atoms, 72 k-points, bands at 1 k-point): 9 s on 16 vCPUs (AMD EPYC).", "Our DFT code, r²SCAN single point with band energies (6 atoms, 243 k-points, bands at 4 k-points): 8 s on 4 vCPUs (AMD EPYC).", "Our DFT code, r²SCAN DFPT Γ-point phonons, permittivity and Born charges with their ground state (6 atoms, 135 k-points, further k-points of its own for the field's response): 19 s on 16 vCPUs (AMD EPYC).", "pydefect, finite-size charge corrections, 11 runs: 2 to 3 s each on 4 vCPUs, summing to 29 s.", "Its runs, timed or not, include those on the perfect crystal, and the semilocal search for the defect's structures."]}}